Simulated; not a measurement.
{"formula": "Ca2FeTa2O8", "space_group": "C2/c", "property": "effective masses", "method": {"name": "r²SCAN+U without spin–orbit coupling or phonons, as the bare bands' conductivity masses, averaged over each edge's carriers at 300 K", "program": "The DFT code and BoltzTraP2 26.3.1"}, "notes": ["A carrier's mass is the harmonic mean over directions.", "The distance to the next band is the least at one k-point, among the states within 0.1 eV of the edge.", "A density-of-states mass is that of one band with both spins which would hold as many carriers.", "Spin–orbit coupling on its heavy atoms can change the masses markedly.", "The moments are held in their order, which a real crystal may have lost at 300 K. Another order, even of nearly the same energy, can halve or double a heavy mass.", "Values are capped at 50 mₑ. A heavier mass is only rough, and the interpolation's noise can make it far too light.", "These masses can depend strongly on the U, and with the same U two codes differed by a quarter in one of our tests. Real carriers in such a crystal may hop as small polarons, which are left out.", "Coordinates of k are in the reciprocal axes of the conventional cell.", "The remaining notes are on the crystal's structure and ground state.", "In our tests on oxides, the gap in r²SCAN with a U missed measured ones by 0.5 eV on average, and was about as often too wide as too narrow.", "r²SCAN+U can choose the wrong magnetic order, or give one to a crystal that really has none."], "caution": "Some of these results are doubtful; see the notes after them.", "values": {"electron_mass_mₑ": 4.3, "electron_masses_by_direction_mₑ": {"at 5° from c": 2.9, "along b": 4.2, "at 5° from the normal to the bc plane": 8.3}, "electron_density_of_states_mass_mₑ": 4.5, "effective_density_of_conduction_states_at_300_K_per_cm3": 2.4e+20, "conduction_bottom_at": "Γ", "distance_to_the_next_conduction_band_of_its_spin_eV": 0.0, "distance_to_the_conduction_bottom_of_the_other_spin_eV": 0.22, "hole_mass_mₑ": 37, "hole_masses_by_direction_mₑ": {"along c": 17, "along b": 49, "normal to the bc plane": "over 50"}, "hole_density_of_states_mass_mₑ": 11, "effective_density_of_valence_states_at_300_K_per_cm3": 8.6e+20, "valence_top_at": "Γ", "distance_to_the_next_valence_band_of_its_spin_eV": 0.0, "distance_to_the_valence_top_of_the_other_spin_eV": 1.04}, "structure": {"cell": {"a": 18.785, "b": 6.399, "c": 5.393, "beta": 92.19}, "sites": [["Ca", "8f", 0.2086, 0.1717, 0.2443], ["Fe", "4e", 0, 0.1407, 0.25], ["Ta", "8f", 0.1126, 0.3538, 0.7467], ["O", "8f", 0.0576, 0.1523, 0.5754], ["O", "8f", 0.0707, 0.3801, 0.0783], ["O", "8f", 0.1827, 0.439, 0.4894], ["O", "8f", 0.1852, 0.1565, 0.8376]], "relaxed_in": "r²SCAN+U (U = 2.5 eV on Fe)", "starting_structure": "a calculated one from the Materials Project"}, "ground_state": {"method": "r²SCAN+U", "program": "dft", "energy_above_hull_meV_per_atom": 95, "magnetic_order": "ferromagnetic", "kind_of_order_is_decided_in_this_method": false}, "notes_on_the_results": {"notes": ["Holes, whose edge lies at Γ: 16.7 mₑ along c, 49.2 along b and 720 normal to the bc plane, with a harmonic mean of 36.8. Their density-of-states mass, that of one band with both spins which would hold as many carriers as all their valleys do, is 10.6 mₑ. At the edge's own wavevector, the next band of its spin lies 0.23 eV lower. Among the states within 0.1 eV of the edge, that vertical distance falls to zero. The other spin's edge lies about 1.04 eV lower.", "HSE06 puts the conduction bottom near k = (0.09, 0, −0.43), so the electrons' masses may differ from these.", "The remaining notes are on the crystal's structure and ground state.", "The lowest calculated mixture of competing phases rests on the fitted energy of Fe, with which that metal's compounds are usually off by 0.1 eV for each of its atoms, and seldom by over 0.3. Alloys and other metal-rich compounds of Fe are left out in r²SCAN+U, and one of them might lower the mixture.", "The magnetic order is undecided, since the lowest states are too close to rank with confidence.", "The gap depends on the order: in r²SCAN+U and on the same k-points, another state, with opposed spins and no net moment, has a gap that is 0.10 eV wider."], "on_the_method": {"known_error": "We have no test on magnets or on bands as narrow as its electrons' and holes', whose masses depend strongly on the functional and the U, and whose real carriers often hop as small polarons."}}, "run_times": {"this_property": ["r²SCAN+U single point with band energies, 5 runs (26 atoms, 120 k-points, spin-polarised): from 43 s (bands at 57 k-points) to 1.8 min (bands at 320 k-points) on 16 vCPUs (AMD EPYC), summing to 6.0 min.", "BoltzTraP2, band interpolation and Boltzmann transport (26 atoms, 12 bands, 532 irreducible k-points): 8 s on 4 vCPUs (AMD EPYC).", "Together these used 97 vCPU-minutes."]}}